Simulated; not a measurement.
{"formula": "Mn6OF11", "space_group": "Cm", "property": "dielectric response", "method": {"name": "r²SCAN+U (U = 1.7 eV on Mn) finite displacements for the vibrations and the Born charges, by forces and Berry phases, and HSE06 perturbation theory for the electronic permittivity, at 0 K, in its magnetic order", "program": "dft", "known_error": "In our tests of this method on magnetic insulators in which HSE06 gave a value, most of them with a U, the electronic permittivity was typically 5% from the measured one (12 crystals, whose mean errors reached 10%), and the static one typically 7% (15, many measured at room temperature, whose mean errors reached 21%)."}, "notes": ["Perturbation theory here doesn't take r²SCAN with spin, so the electronic permittivity is HSE06's, on the same structure.", "The indices and the reflectance, at normal incidence, hold well below the gap and above the vibrations, and the polarisability is by Clausius and Mossotti's relation. A single permittivity is a mean over directions, and the single index and the reflectance follow from the mean electronic permittivity. The principal indices are listed lowest first, and the birefringence is their spread.", "Tensors have x along a and y in the plane of a and b, and a Born tensor is that of the atom at its site's listed position, with a row for each direction of the field. An element's sites are numbered in the structure's order.", "The listed frequencies are harmonic, at Γ and transverse, with each degenerate set given once. Stability away from Γ wasn't calculated.", "The static permittivity is for a cell that keeps its shape, so it leaves out any part from a piezoelectric strain.", "The remaining notes are on the crystal's structure and ground state.", "In our tests on five chlorides and bromides, the gap in r²SCAN with a U was up to 1.5 eV too narrow. We have tested no fluoride, whose gap may be several eV too narrow.", "r²SCAN+U can choose the wrong magnetic order, or give one to a crystal that really has none."], "caution": "Some of these results are doubtful; see the notes after them.", "structure": {"cell": {"a": 9.39, "b": 6.897, "c": 7.513, "beta": 109.56}, "sites": [["Mn", "2a", 0, 0, 0], ["Mn", "2a", 0.0031, 0, 0.469], ["Mn", "2a", 0.3152, 0, 0.323], ["Mn", "2a", 0.3309, 0, 0.8152], ["Mn", "2a", 0.6614, 0, 0.1443], ["Mn", "2a", 0.669, 0, 0.6349], ["O", "2a", 0.0909, 0, 0.288], ["F", "2a", 0.2311, 0, 0.0215], ["F", "2a", 0.438, 0, 0.6157], ["F", "2a", 0.5509, 0, 0.3421], ["F", "2a", 0.7628, 0, 0.9338], ["F", "2a", 0.908, 0, 0.6724], ["F", "4b", 0.1621, 0.1929, 0.6383], ["F", "4b", 0.3328, 0.3098, 0.3214], ["F", "4b", 0.498, 0.1979, 0.9751]], "relaxed_in": "r²SCAN+U (U = 1.7 eV on Mn)", "starting_structure": "a calculated one from the Alexandria database"}, "values": {"static_permittivity": 8.14, "electronic_permittivity": 2.71, "ionic_permittivity": 5.43, "refractive_index": 1.65, "principal_refractive_indices": [1.554, 1.615, 1.763], "birefringence": 0.21, "reflectance_below_the_gap": 0.06, "electronic_polarisability_Å3_per_formula_unit": 19.9, "static_permittivity_tensor": [[8.02, 0, -1.23], [0, 7.89, 0], [-1.23, 0, 8.53]], "electronic_permittivity_tensor": [[2.88, 0, -0.25], [0, 2.41, 0], [-0.25, 0, 2.84]], "born_charges_e": [{"site": "Mn1", "mean": 2.29, "tensor": [[2.27, 0, 0], [0, 2.42, 0], [-0.13, 0, 2.18]]}, {"site": "Mn2", "mean": 2.42, "tensor": [[2.6, 0, 0.02], [0, 2.36, 0], [-0.18, 0, 2.31]]}, {"site": "Mn3", "mean": 2.25, "tensor": [[2.25, 0, -0.12], [0, 2.35, 0], [0.15, 0, 2.15]]}, {"site": "Mn4", "mean": 2.45, "tensor": [[2.42, 0, -0.11], [0, 2.04, 0], [0.17, 0, 2.89]]}, {"site": "Mn5", "mean": 2.3, "tensor": [[2.58, 0, 0.04], [0, 2.07, 0], [-0.07, 0, 2.27]]}, {"site": "Mn6", "mean": 2.49, "tensor": [[2.57, 0, 0.29], [0, 2.44, 0], [0.07, 0, 2.46]]}, {"site": "O", "mean": -0.61, "tensor": [[-0.59, 0, 0.16], [0, -0.86, 0], [0.04, 0, -0.39]]}, {"site": "F1", "mean": -1.18, "tensor": [[-1.42, 0, 0.54], [0, -0.69, 0], [0.44, 0, -1.44]]}, {"site": "F2", "mean": -1.22, "tensor": [[-1.56, 0, -0.11], [0, -0.69, 0], [0.17, 0, -1.41]]}, {"site": "F3", "mean": -1.23, "tensor": [[-1.72, 0, 0.11], [0, -0.74, 0], [0.2, 0, -1.24]]}, {"site": "F4", "mean": -1.26, "tensor": [[-1.44, 0, 0.16], [0, -0.7, 0], [-0.07, 0, -1.65]]}, {"site": "F5", "mean": -1.57, "tensor": [[-1.95, 0, 0.88], [0, -0.64, 0], [0.93, 0, -2.11]]}, {"site": "F6", "mean": -1.17, "tensor": [[-0.76, 0.13, -0.16], [-0.06, -1.54, -0.09], [-0.48, -0.15, -1.23]]}, {"site": "F7", "mean": -1.18, "tensor": [[-1.29, -0.5, -0.54], [-0.24, -1.56, -0.08], [-0.09, 0.25, -0.69]]}, {"site": "F8", "mean": -1.21, "tensor": [[-0.95, -0.01, -0.23], [0, -1.59, -0.06], [-0.29, -0.34, -1.09]]}], "infrared_active_frequencies_cm-1": [53, 64, 80, 82, 105, 119, 122, 126, 127, 136, 138, 143, 157, 160, 164, 191, 195, 196, 201, 217, 221, 226, 237, 243, 245, 250, 255, 279, 283, 286, 290, 292, 302, 307, 309, 317, 322, 331, 338, 341, 351, 358, 369, 373, 393, 401, 427, 437, 449, 476, 588], "permittivity_that_each_adds": [0.0, 0.0, 0.11, 0.0, 0.04, 0.01, 0.11, 0.04, 0.08, 0.58, 0.11, 0.01, 0.01, 0.0, 1.04, 0.44, 0.0, 0.03, 0.05, 0.1, 0.04, 0.0, 0.02, 0.0, 0.02, 0.04, 0.06, 0.05, 0.0, 0.1, 0.0, 0.51, 0.31, 0.05, 0.14, 0.01, 0.03, 0.1, 0.0, 0.26, 0.08, 0.13, 0.3, 0.03, 0.11, 0.14, 0.02, 0.05, 0.03, 0.0, 0.02], "other_optical_frequencies_cm-1": [], "highest_polar_longitudinal_frequency_cm-1": 600}, "ground_state": {"method": "r²SCAN+U", "program": "dft", "energy_above_hull_meV_per_atom": 28, "magnetic_order": "ferrimagnetic"}, "notes_on_the_results": {"notes": ["Of the 5.43 that the ions add to the mean permittivity, 1.04 comes from the vibration at 164 cm⁻¹ (kinetic energy 66% F and 34% Mn), 0.58 from that at 136 cm⁻¹ (75% F and 22% Mn) and 0.51 from that at 292 cm⁻¹ (53% F and 45% Mn). The lowest vibration that adds 0.1 or more is at 80 cm⁻¹ (47% Mn, 43% F and 10% O), and adds 0.11. The polar vibrations' mean frequency, weighted by what each adds and taken over inverse squares, is 186 cm⁻¹.", "The lowest optical vibration's kinetic energy is 78% F and 20% Mn, and the highest one's 75% O and 19% Mn.", "Where the gap without exact exchange is narrow or closed, as it is here, HSE06's electronic permittivity can be far off.", "For comparison, the crystal was relaxed again and calculated wholly in PBEsol, with a U of 3.9 eV on Mn. Its volume there is 0.8% larger. Its gap on the k-mesh is then 0.55 eV. That gives a mean electronic permittivity of 3.28 and a static one of 9.06, with the lowest vibration at 55 cm⁻¹. That relaxation, and any run in PBEsol with phonons or Berry phases, count in this record's times, but not in its values.", "The remaining notes are on the crystal's structure and ground state.", "Another structure of this formula, one from the Materials Project in space group P-1, lies 17 meV per atom below the crystal."]}, "run_times": {"this_property": ["r²SCAN+U finite-difference Γ-point phonons with their ground state (18 atoms, 128 k-points, spin-polarised): 21 min on 16 vCPUs (Intel Xeon).", "r²SCAN+U single point with Berry-phase polarisation, 67 runs (18 atoms, 245 k-points, spin-polarised): 20 s to 2.3 min each on 16 vCPUs, summing to 82 min.", "HSE06 single point (18 atoms, 45 k-points, spin-polarised): 7.2 min on 16 vCPUs (Intel Xeon).", "HSE06 DFPT permittivity and Born charges with their ground state (18 atoms, 45 k-points, further k-points of its own for the field's response, spin-polarised): 16 min on 32 vCPUs (Intel Xeon).", "PBEsol+U single point, 4 runs (18 atoms, spin-polarised): from 21 s (30 k-points, light settings) to 34 s (45 k-points) on 4 vCPUs (Intel Xeon), summing to 1.9 min.", "PBEsol+U single point, 2 runs (18 atoms, spin-polarised): 33 s (240 k-points) and 51 s (192 k-points) on 16 vCPUs (Intel Xeon).", "PBEsol+U search for the lowest filling of the orbitals, 2 runs (18 atoms, 16 k-points, spin-polarised, light settings): 26 to 32 s each on 4 vCPUs (Intel Xeon).", "PBEsol+U relaxation (18 atoms, 72 k-points, spin-polarised, 6 steps): 25 s on 16 vCPUs (Intel Xeon).", "PBEsol+U single point with band energies, 3 runs (18 atoms, 192 k-points, spin-polarised): from 29 s (bands at 9 k-points) to 71 s (bands at 170 k-points) on 16 vCPUs (Intel Xeon), summing to 2.3 min.", "PBEsol+U DFPT Γ-point phonons, permittivity and Born charges with their ground state (18 atoms, 192 k-points, further k-points of its own for the field's response, spin-polarised): 8.4 min on 16 vCPUs (Intel Xeon).", "Together these used 41 vCPU-hours."]}}